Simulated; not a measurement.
{"series": "Knocking atoms off bare Mo(110), then modified (added Br: 3 in the cell, or 3.6 per nm²), along the normal", "what_changes": "the kicked atoms", "about": "These values are gathered from the members' own records, and the series may have further members that aren't given here. A pair of members is compared in the methods that have both. The methods disagree on it if two put it in opposite orders, each by more than any stated margin, and it's otherwise too close to tell if one is within that margin. Signs are counted likewise. A percentage is null where the mean size is within the margin. Agreement between methods doesn't show that they're right.", "quantities": [{"quantity": "the least kick that takes it off, in eV", "methods_and_checks": ["Molecular dynamics in r²SCAN in VASP, on few k-points, with each threshold found to within 3%. Where surfaces are compared, each has one site, chosen for its few bonds to the host, and beside a foreign atom if any is. It needn't be the easiest site. A group's atoms all get the same velocity, and the threshold for a recoil of just one of them could be quite different. A sample was searched again in other functionals. Three thresholds in r²SCAN were checked against electron-beam damage. A threshold's largest part is the energy to free an atom, which was checked by 24 elements' cohesive energies, without zero-point or spin–orbit terms. In r²SCAN those are a mean of 0.36 eV (6%) off, and the differences between elements 0.51 eV (25%), of which 94% have the right sign. The three thresholds meet the marks that were set beforehand, but those differences miss theirs, of 20%, so a comparison between elemental solids is rough."], "members": [{"member": "Br from atom 60, with 3 bonds to Mo", "note": "Its own record lists doubts.", "r²SCAN": 4.29}, {"member": "MoBr from atom 49, with 12 bonds to Mo", "r²SCAN": 9.49}]}, {"quantity": "the frozen removal energy, in eV", "methods_and_checks": ["In VASP, on few k-points. The energy to take the kicked atoms far away with every atom frozen, theirs and the slab's, as single points on the r²SCAN structure. The slab and the free atoms are each neutral, and each the lowest that a few starting spins led to. The other methods start from r²SCAN's electronic states, and only rVV10 has long-range dispersion. Nothing relaxes, so it's more than a desorption energy. It can't be measured."], "members": [{"member": "Br from atom 60, with 3 bonds to Mo", "note": "Its own record lists doubts.", "r²SCAN": 4.16, "r²SCAN+rVV10": 4.37, "PBEsol": 4.42, "RPBE": 3.58}, {"member": "MoBr from atom 49, with 12 bonds to Mo", "r²SCAN": 8.35, "r²SCAN+rVV10": 8.93, "PBEsol": 9.93, "RPBE": 7.57}], "agreement": {"margin": 0.1, "all methods": {"on_each_member's_sign": {"agree": 2, "disagree": 0}, "on_each_pair's_order": {"agree": 1, "disagree": 0}}, "r²SCAN+rVV10 against r²SCAN": {"on_each_member's_sign": {"agree": 2, "disagree": 0}, "on_each_pair's_order": {"agree": 1, "disagree": 0}, "mean_difference": 0.395, "mean_absolute_difference_as_percent_of_the_mean_size": 6.3, "mean_absolute_difference_in_changes_between_members_as_percent_of_their_mean_size": 8.8}, "PBEsol against r²SCAN": {"on_each_member's_sign": {"agree": 2, "disagree": 0}, "on_each_pair's_order": {"agree": 1, "disagree": 0}, "mean_difference": 0.92, "mean_absolute_difference_as_percent_of_the_mean_size": 14.7, "mean_absolute_difference_in_changes_between_members_as_percent_of_their_mean_size": 31.5}, "RPBE against r²SCAN": {"on_each_member's_sign": {"agree": 2, "disagree": 0}, "on_each_pair's_order": {"agree": 1, "disagree": 0}, "mean_difference": -0.68, "mean_absolute_difference_as_percent_of_the_mean_size": 10.9, "mean_absolute_difference_in_changes_between_members_as_percent_of_their_mean_size": 4.8}}}]}